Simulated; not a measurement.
{"material": "amorphous La₀.₅Tb₀.₅O₁.₀₉N₀.₂₇ on Si", "family": "amorphous insulators on silicon, germanium and other cubic channels", "design": {"channel": "Si", "host": "Tb", "guest": "La", "share": 0.5, "nitrogen": 0.2}, "what": "one periodic stack of amorphous La₀.₅Tb₀.₅O₁.₀₉N₀.₂₇ and Si(001), with two interfaces", "formula": "La23Tb23N16O61Si88", "method": "A stack is periodic, with two abrupt interfaces on Si(001), and has no native oxide, interlayer, hydrogen or fixed charge. The insulator has just enough extra anions to take the electrons of the faces' cut bonds. The insulator was melted and quenched between the faces by the learned potential PET-MAD, with every mass set to 25 u, under restraints that keep the channel whole, its back bonds free of anions, the anions apart and the film unpolarised. Then r²SCAN relaxed it for up to about eight steps at one k-point, with the channel's inner planes held, and lined up the two sides by the potentials at their atoms. The insulator's edges are medians over 6 cells of the glass alone, which PET-MAD quenched and r²SCAN relaxed. They are from PBE0 with 1/ε∞ of exact exchange, in one snapshot of PET-MAD's zero-point and 300 K vibrations. The channel's edges are HSE06's at r²SCAN's lattice, with the valence edge raised as spin–orbit coupling raises r²SCAN's. The code is our DFT code, but for the channel's lattice and spin–orbit shift and the glass's ε∞, which are VASP's.", "check_against_measurements": {"summary": "This method failed its check, against internal photoemission from one group on 12 channels and photoemission from seven groups on silicon. Between channels, a change in the insulator's conduction edge over the channel's valence edge was 0.68 eV off (root mean square), where 0.5 was allowed and predicting no change gives 0.70. A change of insulator was 0.69 eV off for electrons, against 0.64, and 0.87 for holes, against 0.92. Without silica, both were about twice as far off as predicting no change. Against internal photoemission, the conduction edges of insulators other than silica lay 0.5 eV too low on silicon, on average, and 0.5 eV too high on germanium. Barriers for holes were 0.7 eV too high on average, and Al₂O₃'s and HfO₂'s on silicon 0.9 to 2.3 eV too high. Nine of the alloy channels weren't compared, SiGe among them. The channel's gap, which the barrier for electrons subtracts, is unchecked, as are the density, the permittivity and the bonds.", "properties": {}}, "known_limit": "Where our DFT code holds a lanthanide's 4f shell in the core, it uses pslibrary's PAW files with an added f projector. That projector was set by agreement with VASP, so a repeat in VASP isn't wholly independent.", "caveats": ["The potential feels no long-range field, and it sets where the ions near the interface end up, and so the interface's dipole. Melting eight pairs again in r²SCAN moved their mean barriers by up to 0.7 eV, and the standard errors leave that out.", "A stack has a gap if r²SCAN gives it over 0.3 eV at its one k-point. The others are averaged in, and the mean is unsound if they are the majority.", "The learned potential treated Tb as Y. DFT has Tb with its 4f shell in the core, so the edges leave out any 4f levels.", "By our own rule, a cell is partly crystallised if its cations' strongest Bragg peak is over half a perfect crystal's. Glassy ones have 0.15 to 0.4 of it, and some lie between.", "The hybrid's gaps of these glasses can miss those of real films by about 2 eV either way. Silica's is 9.9 eV against a measured 8.9 (Afanas'ev and Stesmans, 2000)."], "against_photoemission": "This very pair wasn't compared. In the check's AlLaO₃ on Si, the insulator's conduction edge over the channel's valence edge is within 0.1 eV of one group's measured value, and the barrier for holes is 0.36 eV above what follows from that group's gap of the insulator. In the check's LaLuO₃ on Si, the insulator's conduction edge over the channel's valence edge is 0.12 eV below one group's measured value, and the barrier for holes is 0.21 eV above what follows from that group's gap of the insulator. In the check's LaScO₃ on Si, the insulator's conduction edge over the channel's valence edge is 0.18 eV below one group's measured value, and the barrier for holes is within 0.1 eV of what follows from that group's gap of the insulator. Nitrogen moves the valence edge, and this design may miss by another amount.", "this_stack": {"electron_barrier_ev": 1.441, "hole_barrier_ev": 0.856, "r2scan_gap_at_one_k_point_ev": 0.325}, "mean_of_all_stacks": {"electron_barrier_ev": 1.072, "hole_barrier_ev": 1.227, "percent_with_a_gap": 80.0}, "partly_crystallised": false, "strongest_bragg_peak_of_the_cations": 0.312, "mean_atom_of_the_channel_faces": {"bonds_to_insulator_anions": 1.875, "bonds_to_insulator_cations": 0.0, "bonds_along_the_face": 0.0, "share_with_under_four_bonds": 0.125}, "largest_force_left_ev_angstrom": 0.336, "quench_ps": 13.8, "structure_from_learned_potential": {"lattice_angstrom": [[10.88, 0.0, 0.0], [0.0, 10.88, 0.0], [0.0, 0.0, 32.802]], "sites_fractional": [["Si", 0.0293, 0.044, 0.4179], ["Si", 0.2325, 0.2375, 0.4153], ["Si", 0.9783, 0.4903, 0.4152], ["Si", 0.283, 0.7919, 0.4126], ["Si", 0.4674, 0.9678, 0.4124], ["Si", 0.7762, 0.2767, 0.4172], ["Si", 0.5188, 0.5329, 0.4226], ["Si", 0.7337, 0.7368, 0.412], ["Si", 0.1245, 0.3801, 0.3742], ["Si", 0.3727, 0.1257, 0.3735], ["Si", 0.1286, 0.8907, 0.3742], ["Si", 0.38, 0.6321, 0.3748], ["Si", 0.6227, 0.3811, 0.3781], ["Si", 0.8821, 0.1368, 0.3735], ["Si", 0.6221, 0.8773, 0.3714], ["Si", 0.8752, 0.6279, 0.3717], ["Si", 0.0042, 0.2561, 0.3309], ["Si", 0.2517, 0.0044, 0.3305], ["Si", 0.0053, 0.756, 0.333], ["Si", 0.2527, 0.5048, 0.3333], ["Si", 0.503, 0.2529, 0.334], ["Si", 0.7538, 0.0057, 0.3329], ["Si", 0.5013, 0.7497, 0.3306], ["Si", 0.7475, 0.4995, 0.3324], ["Si", 0.125, 0.125, 0.2902], ["Si", 0.375, 0.375, 0.2902], ["Si", 0.125, 0.625, 0.2902], ["Si", 0.375, 0.875, 0.2902], ["Si", 0.625, 0.125, 0.2902], ["Si", 0.875, 0.375, 0.2902], ["Si", 0.625, 0.625, 0.2902], ["Si", 0.875, 0.875, 0.2902], ["Si", 0.0, 0.0, 0.2488], ["Si", 0.25, 0.25, 0.2488], ["Si", 0.0, 0.5, 0.2488], ["Si", 0.25, 0.75, 0.2488], ["Si", 0.5, 0.0, 0.2488], ["Si", 0.75, 0.25, 0.2488], ["Si", 0.5, 0.5, 0.2488], ["Si", 0.75, 0.75, 0.2488], ["Si", 0.125, 0.375, 0.2073], ["Si", 0.375, 0.125, 0.2073], ["Si", 0.125, 0.875, 0.2073], ["Si", 0.375, 0.625, 0.2073], ["Si", 0.625, 0.375, 0.2073], ["Si", 0.875, 0.125, 0.2073], ["Si", 0.625, 0.875, 0.2073], ["Si", 0.875, 0.625, 0.2073], ["Si", 0.0, 0.25, 0.1658], ["Si", 0.25, 0.0, 0.1658], ["Si", 0.0, 0.75, 0.1658], ["Si", 0.25, 0.5, 0.1658], ["Si", 0.5, 0.25, 0.1658], ["Si", 0.75, 0.0, 0.1658], ["Si", 0.5, 0.75, 0.1658], ["Si", 0.75, 0.5, 0.1658], ["Si", 0.125, 0.125, 0.1244], ["Si", 0.375, 0.375, 0.1244], ["Si", 0.125, 0.625, 0.1244], ["Si", 0.375, 0.875, 0.1244], ["Si", 0.625, 0.125, 0.1244], ["Si", 0.875, 0.375, 0.1244], ["Si", 0.625, 0.625, 0.1244], ["Si", 0.875, 0.875, 0.1244], ["Si", 0.9981, 0.9973, 0.0812], ["Si", 0.2547, 0.2471, 0.0829], ["Si", 0.9961, 0.502, 0.0837], ["Si", 0.255, 0.7454, 0.0803], ["Si", 0.5022, 0.9928, 0.083], ["Si", 0.7501, 0.2492, 0.0801], ["Si", 0.5015, 0.4923, 0.081], ["Si", 0.7506, 0.7495, 0.0823], ["Si", 0.121, 0.3735, 0.0448], ["Si", 0.3822, 0.1177, 0.0411], ["Si", 0.1183, 0.8638, 0.039], ["Si", 0.3792, 0.6128, 0.0373], ["Si", 0.6233, 0.369, 0.0359], ["Si", 0.8685, 0.1158, 0.0374], ["Si", 0.6174, 0.8614, 0.0399], ["Si", 0.8702, 0.6218, 0.0402], ["Si", 0.0177, 0.2341, 0.0019], ["Si", 0.2252, 0.0144, 0.0036], ["Si", 0.0119, 0.7195, 0.9961], ["Si", 0.2246, 0.5062, 0.9998], ["Si", 0.524, 0.2134, 0.9941], ["Si", 0.7206, 0.001, 0.9979], ["Si", 0.5285, 0.7064, 0.994], ["Si", 0.7346, 0.5153, 0.9957], ["N", 0.2261, 0.7459, 0.4576], ["Tb", 0.7458, 0.9937, 0.4695], ["N", 0.1123, 0.0619, 0.7873], ["O", 0.621, 0.6808, 0.8742], ["O", 0.5391, 0.8427, 0.5233], ["O", 0.2714, 0.1827, 0.8824], ["N", 0.2069, 0.6018, 0.7868], ["O", 0.6695, 0.8068, 0.6118], ["O", 0.803, 0.9764, 0.5293], ["O", 0.1269, 0.4102, 0.5145], ["O", 0.5785, 0.1805, 0.5542], ["O", 0.4862, 0.2061, 0.7187], ["O", 0.071, 0.8185, 0.8364], ["La", 0.4615, 0.9725, 0.9359], ["Tb", 0.8964, 0.7374, 0.7331], ["Tb", 0.2421, 0.239, 0.9429], ["O", 0.0052, 0.3166, 0.7762], ["Tb", 0.6185, 0.6237, 0.6351], ["La", 0.262, 0.8161, 0.787], ["O", 0.9858, 0.8831, 0.6258], ["O", 0.4411, 0.2438, 0.9531], ["Tb", 0.7789, 0.755, 0.9159], ["O", 0.7714, 0.667, 0.686], ["O", 0.5551, 0.5133, 0.7342], ["La", 0.1558, 0.8569, 0.8994], ["Tb", 0.2513, 0.6302, 0.675], ["La", 0.1522, 0.3066, 0.6487], ["O", 0.2532, 0.9957, 0.9543], ["O", 0.0217, 0.2809, 0.9543], ["N", 0.4577, 0.7233, 0.7886], ["O", 0.7852, 0.2136, 0.7097], ["La", 0.5601, 0.8749, 0.8341], ["La", 0.2917, 0.1279, 0.7439], ["Tb", 0.1121, 0.9144, 0.6804], ["O", 0.0776, 0.6989, 0.7034], ["La", 0.9482, 0.5633, 0.6318], ["O", 0.1542, 0.1713, 0.5747], ["N", 0.1254, 0.8913, 0.534], ["Tb", 0.4237, 0.8906, 0.6611], ["O", 0.7308, 0.7733, 0.7757], ["La", 0.0607, 0.5955, 0.8359], ["O", 0.4918, 0.0552, 0.7973], ["Tb", 0.3751, 0.1622, 0.5819], ["O", 0.9565, 0.1246, 0.8626], ["La", 0.3959, 0.4971, 0.7857], ["O", 0.4591, 0.9972, 0.6074], ["O", 0.7862, 0.7948, 0.4537], ["Tb", 0.1371, 0.2222, 0.8316], ["La", 0.3932, 0.6421, 0.8959], ["O", 0.3526, 0.1014, 0.5134], ["Tb", 0.9707, 0.1428, 0.7368], ["O", 0.5724, 0.0448, 0.8835], ["La", 0.988, 0.0203, 0.5721], ["Tb", 0.4553, 0.3742, 0.6865], ["O", 0.7119, 0.2755, 0.8757], ["Tb", 0.6296, 0.9666, 0.5686], ["O", 0.5963, 0.911, 0.7009], ["O", 0.0265, 0.3856, 0.8627], ["O", 0.1164, 0.6094, 0.9876], ["N", 0.3192, 0.6473, 0.5372], ["La", 0.6391, 0.0853, 0.7444], ["Tb", 0.9417, 0.9747, 0.82], ["O", 0.3581, 0.3316, 0.536], ["O", 0.0292, 0.5608, 0.4552], ["Tb", 0.8545, 0.2905, 0.8252], ["La", 0.7854, 0.9214, 0.6572], ["O", 0.3013, 0.311, 0.4523], ["La", 0.0073, 0.4836, 0.9267], ["O", 0.9468, 0.9826, 0.4536], ["O", 0.2979, 0.9104, 0.7176], ["O", 0.8159, 0.113, 0.79], ["O", 0.9656, 0.4382, 0.6883], ["O", 0.7628, 0.922, 0.957], ["La", 0.7609, 0.4206, 0.7217], ["N", 0.6391, 0.6174, 0.97], ["O", 0.725, 0.4263, 0.8006], ["Tb", 0.7454, 0.6147, 0.8177], ["O", 0.3135, 0.28, 0.8015], ["La", 0.0118, 0.7847, 0.4851], ["N", 0.131, 0.1425, 0.439], ["O", 0.6333, 0.6323, 0.4243], ["N", 0.3592, 0.8475, 0.8765], ["O", 0.9195, 0.5901, 0.7777], ["Tb", 0.0868, 0.4774, 0.7423], ["La", 0.9375, 0.4642, 0.5241], ["Tb", 0.1922, 0.2231, 0.5088], ["O", 0.6459, 0.4261, 0.6586], ["O", 0.9919, 0.6523, 0.5463], ["N", 0.6275, 0.1087, 0.9757], ["O", 0.4611, 0.6866, 0.6705], ["La", 0.7059, 0.283, 0.6077], ["O", 0.9672, 0.7451, 0.9491], ["La", 0.7769, 0.0905, 0.9061], ["O", 0.2454, 0.8142, 0.6378], ["Tb", 0.3436, 0.4718, 0.5819], ["O", 0.8752, 0.3867, 0.4325], ["N", 0.1284, 0.1262, 0.6906], ["Tb", 0.5205, 0.6445, 0.5241], ["Tb", 0.2574, 0.5382, 0.481], ["O", 0.7973, 0.8973, 0.869], ["O", 0.4509, 0.7661, 0.9557], ["O", 0.7265, 0.2064, 0.4576], ["La", 0.332, 0.891, 0.5037], ["O", 0.8485, 0.5863, 0.8785], ["N", 0.1655, 0.5476, 0.6196], ["Tb", 0.1636, 0.7316, 0.5787], ["O", 0.7741, 0.0734, 0.6107], ["O", 0.9265, 0.9343, 0.7173], ["La", 0.501, 0.2507, 0.4902], ["O", 0.1352, 0.1356, 0.9969], ["Tb", 0.5728, 0.7197, 0.7332], ["La", 0.6541, 0.4597, 0.9012], ["O", 0.1754, 0.6456, 0.8957], ["N", 0.2645, 0.4383, 0.7081], ["O", 0.81, 0.4506, 0.9576], ["N", 0.4714, 0.5076, 0.4703], ["N", 0.8682, 0.4077, 0.5893], ["O", 0.5411, 0.541, 0.5803], ["N", 0.3639, 0.3146, 0.628], ["La", 0.464, 0.2158, 0.8491], ["O", 0.2448, 0.4405, 0.9552], ["O", 0.5358, 0.0216, 0.4534], ["O", 0.4713, 0.447, 0.863]]}, "structure_after_r2scan": {"lattice_angstrom": [[10.88, 0.0, 0.0], [0.0, 10.88, 0.0], [0.0, 0.0, 32.802]], "sites_fractional": [["Si", 0.0233, 0.0467, 0.4198], ["Si", 0.2294, 0.239, 0.4167], ["Si", 0.9791, 0.4903, 0.4164], ["Si", 0.2905, 0.796, 0.4151], ["Si", 0.4644, 0.9691, 0.4124], ["Si", 0.7781, 0.2745, 0.4196], ["Si", 0.522, 0.5318, 0.4243], ["Si", 0.7379, 0.7338, 0.4141], ["Si", 0.1235, 0.3807, 0.3748], ["Si", 0.3709, 0.1274, 0.3742], ["Si", 0.1257, 0.8885, 0.3749], ["Si", 0.3793, 0.6312, 0.3748], ["Si", 0.6244, 0.38, 0.3776], ["Si", 0.8801, 0.1372, 0.3725], ["Si", 0.6244, 0.8777, 0.3736], ["Si", 0.8754, 0.626, 0.3723], ["Si", 0.0049, 0.2567, 0.3314], ["Si", 0.2503, 0.0035, 0.3316], ["Si", 0.0041, 0.7547, 0.3335], ["Si", 0.2522, 0.5036, 0.3337], ["Si", 0.5018, 0.2521, 0.3343], ["Si", 0.7528, 0.0039, 0.3333], ["Si", 0.5029, 0.7504, 0.3317], ["Si", 0.7482, 0.4994, 0.3327], ["Si", 0.125, 0.125, 0.2902], ["Si", 0.375, 0.375, 0.2902], ["Si", 0.125, 0.625, 0.2902], ["Si", 0.375, 0.875, 0.2902], ["Si", 0.625, 0.125, 0.2902], ["Si", 0.875, 0.375, 0.2902], ["Si", 0.625, 0.625, 0.2902], ["Si", 0.875, 0.875, 0.2902], ["Si", 0.0, 0.0, 0.2488], ["Si", 0.25, 0.25, 0.2488], ["Si", 0.0, 0.5, 0.2488], ["Si", 0.25, 0.75, 0.2488], ["Si", 0.5, 0.0, 0.2488], ["Si", 0.75, 0.25, 0.2488], ["Si", 0.5, 0.5, 0.2488], ["Si", 0.75, 0.75, 0.2488], ["Si", 0.125, 0.375, 0.2073], ["Si", 0.375, 0.125, 0.2073], ["Si", 0.125, 0.875, 0.2073], ["Si", 0.375, 0.625, 0.2073], ["Si", 0.625, 0.375, 0.2073], ["Si", 0.875, 0.125, 0.2073], ["Si", 0.625, 0.875, 0.2073], ["Si", 0.875, 0.625, 0.2073], ["Si", 0.0, 0.25, 0.1658], ["Si", 0.25, 0.0, 0.1658], ["Si", 0.0, 0.75, 0.1658], ["Si", 0.25, 0.5, 0.1658], ["Si", 0.5, 0.25, 0.1658], ["Si", 0.75, 0.0, 0.1658], ["Si", 0.5, 0.75, 0.1658], ["Si", 0.75, 0.5, 0.1658], ["Si", 0.125, 0.125, 0.1244], ["Si", 0.375, 0.375, 0.1244], ["Si", 0.125, 0.625, 0.1244], ["Si", 0.375, 0.875, 0.1244], ["Si", 0.625, 0.125, 0.1244], ["Si", 0.875, 0.375, 0.1244], ["Si", 0.625, 0.625, 0.1244], ["Si", 0.875, 0.875, 0.1244], ["Si", 0.0022, 0.9944, 0.0811], ["Si", 0.2541, 0.2472, 0.0832], ["Si", 0.9972, 0.5011, 0.0846], ["Si", 0.2574, 0.7424, 0.0812], ["Si", 0.5019, 0.9951, 0.0826], ["Si", 0.7554, 0.244, 0.0811], ["Si", 0.5057, 0.4887, 0.0821], ["Si", 0.7472, 0.7522, 0.0828], ["Si", 0.1155, 0.3676, 0.0457], ["Si", 0.3866, 0.1281, 0.0409], ["Si", 0.1277, 0.8638, 0.0393], ["Si", 0.3792, 0.6057, 0.0397], ["Si", 0.6345, 0.369, 0.0383], ["Si", 0.8694, 0.1079, 0.0373], ["Si", 0.6096, 0.8574, 0.0394], ["Si", 0.8746, 0.6269, 0.0433], ["Si", 0.0202, 0.2229, 0.0019], ["Si", 0.2386, 0.0157, 0.0046], ["Si", 0.0177, 0.7175, 0.999], ["Si", 0.2234, 0.4998, 0.0029], ["Si", 0.5377, 0.2225, 0.9942], ["Si", 0.7156, 0.9948, 0.9984], ["Si", 0.5207, 0.6948, 0.9942], ["Si", 0.7449, 0.5194, 0.9996], ["N", 0.2427, 0.7513, 0.4611], ["Tb", 0.7322, 0.9758, 0.4743], ["N", 0.1375, 0.0577, 0.7901], ["O", 0.6023, 0.732, 0.8861], ["O", 0.5712, 0.8523, 0.5201], ["O", 0.3009, 0.202, 0.8838], ["N", 0.2063, 0.5963, 0.7941], ["O", 0.6487, 0.83, 0.6202], ["O", 0.8162, 0.9769, 0.5317], ["O", 0.121, 0.4165, 0.5152], ["O", 0.5822, 0.1887, 0.5547], ["O", 0.5032, 0.2205, 0.7221], ["O", 0.0767, 0.8118, 0.8395], ["La", 0.4797, 0.9338, 0.9298], ["Tb", 0.8982, 0.7329, 0.7348], ["Tb", 0.2772, 0.2309, 0.9458], ["O", 0.0265, 0.3103, 0.7778], ["Tb", 0.6419, 0.6274, 0.6363], ["La", 0.2691, 0.8156, 0.7954], ["O", 0.0002, 0.8894, 0.6286], ["O", 0.4725, 0.2847, 0.9537], ["Tb", 0.7834, 0.7489, 0.9147], ["O", 0.8032, 0.6793, 0.6794], ["O", 0.5951, 0.5369, 0.7456], ["La", 0.1538, 0.8398, 0.9054], ["Tb", 0.2674, 0.6366, 0.6776], ["La", 0.1621, 0.2991, 0.6492], ["O", 0.2838, 0.9962, 0.957], ["O", 0.0101, 0.2676, 0.9549], ["N", 0.4669, 0.7181, 0.7987], ["O", 0.8113, 0.1978, 0.707], ["La", 0.6045, 0.8766, 0.8319], ["La", 0.3184, 0.1132, 0.7463], ["Tb", 0.1326, 0.9109, 0.6834], ["O", 0.0859, 0.6896, 0.7063], ["La", 0.9696, 0.5694, 0.6343], ["O", 0.1591, 0.1817, 0.5788], ["N", 0.1404, 0.903, 0.5346], ["Tb", 0.4539, 0.8835, 0.6566], ["O", 0.729, 0.7642, 0.7781], ["La", 0.038, 0.5981, 0.8357], ["O", 0.5105, 0.0534, 0.7976], ["Tb", 0.3804, 0.1692, 0.5823], ["O", 0.974, 0.1245, 0.8648], ["La", 0.3904, 0.4884, 0.7825], ["O", 0.4562, 0.9968, 0.6026], ["O", 0.7925, 0.7843, 0.4567], ["Tb", 0.1585, 0.2252, 0.8329], ["La", 0.3988, 0.6468, 0.8821], ["O", 0.3534, 0.1137, 0.5145], ["Tb", 0.9944, 0.1381, 0.7385], ["O", 0.5917, 0.0432, 0.8823], ["La", 0.9967, 0.0221, 0.574], ["Tb", 0.4681, 0.3804, 0.6867], ["O", 0.7278, 0.2737, 0.8791], ["Tb", 0.6399, 0.978, 0.5715], ["O", 0.6117, 0.9223, 0.7037], ["O", 0.036, 0.3868, 0.8634], ["O", 0.1204, 0.6069, 0.9907], ["N", 0.3371, 0.6554, 0.5388], ["La", 0.66, 0.0985, 0.7453], ["Tb", 0.9625, 0.9751, 0.8225], ["O", 0.3538, 0.3452, 0.5362], ["O", 0.0338, 0.567, 0.4544], ["Tb", 0.8724, 0.2843, 0.8265], ["La", 0.8015, 0.9328, 0.6612], ["O", 0.2966, 0.3149, 0.4534], ["La", 0.0238, 0.4689, 0.9276], ["O", 0.936, 0.9839, 0.4533], ["O", 0.3244, 0.8871, 0.7202], ["O", 0.8352, 0.1052, 0.7913], ["O", 0.9899, 0.4243, 0.6868], ["O", 0.7546, 0.9155, 0.9573], ["La", 0.7856, 0.4081, 0.7208], ["N", 0.6423, 0.6138, 0.9755], ["O", 0.7303, 0.37, 0.7902], ["Tb", 0.6937, 0.564, 0.8085], ["O", 0.3342, 0.276, 0.8017], ["La", 0.0266, 0.7954, 0.486], ["N", 0.1267, 0.1437, 0.4397], ["O", 0.6331, 0.6334, 0.4264], ["N", 0.3454, 0.8475, 0.8772], ["O", 0.9062, 0.5643, 0.7728], ["Tb", 0.0972, 0.4795, 0.7434], ["La", 0.9341, 0.4855, 0.5249], ["Tb", 0.1881, 0.2302, 0.5113], ["O", 0.6573, 0.4306, 0.6612], ["O", 0.0066, 0.6667, 0.5467], ["N", 0.6268, 0.1064, 0.9775], ["O", 0.4797, 0.6759, 0.6719], ["La", 0.7141, 0.2951, 0.6067], ["O", 0.9694, 0.7449, 0.9528], ["La", 0.7935, 0.0901, 0.9085], ["O", 0.2644, 0.8174, 0.6388], ["Tb", 0.3607, 0.4809, 0.5846], ["O", 0.8767, 0.3847, 0.4341], ["N", 0.1546, 0.122, 0.6931], ["Tb", 0.5351, 0.6501, 0.5233], ["Tb", 0.2632, 0.5371, 0.4844], ["O", 0.8188, 0.8981, 0.8715], ["O", 0.4358, 0.7392, 0.9559], ["O", 0.7224, 0.2006, 0.458], ["La", 0.3489, 0.9022, 0.5061], ["O", 0.8131, 0.5701, 0.8745], ["N", 0.1857, 0.5554, 0.6211], ["Tb", 0.1813, 0.74, 0.5799], ["O", 0.7835, 0.0808, 0.6116], ["O", 0.9452, 0.9298, 0.7205], ["La", 0.4997, 0.2575, 0.4899], ["O", 0.1396, 0.1287, 0.996], ["Tb", 0.5613, 0.7363, 0.738], ["La", 0.6585, 0.4474, 0.9095], ["O", 0.1662, 0.6319, 0.8967], ["N", 0.289, 0.4548, 0.7148], ["O", 0.8253, 0.4605, 0.9617], ["N", 0.4787, 0.5026, 0.4719], ["N", 0.8661, 0.4303, 0.5894], ["O", 0.5615, 0.5484, 0.5799], ["N", 0.3762, 0.3192, 0.6301], ["La", 0.4944, 0.2123, 0.8463], ["O", 0.2409, 0.4286, 0.9594], ["O", 0.522, 0.02, 0.4554], ["O", 0.5341, 0.4686, 0.8509]]}, "definitions": "The barrier for holes is the channel's valence edge less the insulator's, and that for electrons is the insulator's conduction edge less the channel's. By our own rule, the glass's valence edge passes over one filled level for every 20 anions, which in oxides usually puts it 0.2 to 0.7 eV under the highest, and with nitrogen can put it further. Its conduction edge passes over up to as many empty levels that are spread over fewer than ten atoms.", "run_times": ["r²SCAN and HSE06 on the channel's crystal in our DFT code (8 atoms): 26 s on 16 vCPUs (Intel Xeon).", "melt, quench and vibrations of the glass with PET-MAD, 6 runs (95 atoms): 1,534 to 2,235 s each on 4 vCPUs (AMD EPYC).", "r²SCAN relaxation of the glass in our DFT code, 6 runs (95 atoms): 331 to 864 s each on 16 vCPUs (AMD EPYC, Intel Xeon).", "levels of the glass in our DFT code, once with HSE06 and twice with dielectric-dependent PBE0, 6 runs (95 atoms): 306 to 1,058 s each on 16 vCPUs (AMD EPYC, Intel Xeon).", "melt and quench of the insulator on the channel with PET-MAD, 10 runs (211 atoms): 550 to 1,166 s each on 16 vCPUs (AMD EPYC, Intel Xeon).", "r²SCAN relaxation of the stack in our DFT code, 10 runs (211 atoms): 179 to 381 s each on 16 vCPUs (AMD EPYC)."]}